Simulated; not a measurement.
{"formula": "ZnScCrO4", "space_group": "Imma", "property": "electric field gradients and quadrupole couplings", "method": {"name": "r²SCAN+U (U = 1 eV on Cr)", "program": "dft", "known_error": "In our tests on 74 crystals, none a known magnet or with a U, 83 quadrupole couplings lay typically 10% from the measured ones, but small ones can be far off, and in four salts with nearly degenerate d orbitals Fe's Mössbauer splittings were mostly 1.6 to 3 times too large."}, "notes": ["The gradients are for atoms at rest. Vzz is the tensor's principal value of largest size. A coupling is the size of eQVzz/h, for the isotope's tabulated quadrupole moment Q (Stone, IAEA, INDC(NDS)-0833, 2021). A site's number counts its element's sites in the structure's order.", "The gradients are those of the magnetic state, whose order, uneven filling of the orbitals or slight distortion can give a site a gradient or an asymmetry that the structure's symmetry forbids. Where it makes a site's atoms differ, the largest is given. An NQR line leaves out the hyperfine field of that order, which would split it.", "The remaining notes are on the crystal's structure and ground state.", "In our tests on oxides, the gap in r²SCAN with a U missed measured ones by 0.5 eV on average, and was about as often too wide as too narrow.", "r²SCAN+U can choose the wrong magnetic order, or give one to a crystal that really has none."], "values": {"sites": {"Zn": {"Vzz_1e21_V_per_m2": -0.39, "asymmetry": 0.32, "isotope": "67Zn", "quadrupole_coupling_size_MHz": 1.15, "highest_NQR_line_MHz": 0.338}, "Sc": {"Vzz_1e21_V_per_m2": -2.1, "asymmetry": 0.77, "Vzz_axis": "at 47° to its shortest bond (to O)", "isotope": "45Sc", "quadrupole_coupling_size_MHz": 11.2, "highest_NQR_line_MHz": 2.24}, "Cr": {"Vzz_1e21_V_per_m2": -1.18, "asymmetry": 0.09, "isotope": "53Cr", "quadrupole_coupling_size_MHz": 4.27, "highest_NQR_line_MHz": 2.14}, "O1": {"Vzz_1e21_V_per_m2": -5.13, "asymmetry": 0.68, "isotope": "17O", "quadrupole_coupling_size_MHz": 3.17, "highest_NQR_line_MHz": 0.886}, "O2": {"Vzz_1e21_V_per_m2": 5.17, "asymmetry": 0.58, "isotope": "17O", "quadrupole_coupling_size_MHz": 3.2, "highest_NQR_line_MHz": 0.907}}}, "structure": {"cell": {"a": 5.943, "b": 6.125, "c": 8.505}, "sites": [["Zn", "4e", 0, 0.25, 0.6229], ["Sc", "4a", 0, 0, 0], ["Cr", "4c", 0.25, 0.25, 0.25], ["O", "8h", 0, 0.0257, 0.2467], ["O", "8i", 0.2356, 0.25, 0.0149]], "relaxed_in": "r²SCAN+U (U = 1 eV on Cr)", "starting_structure": "a calculated one from the Alexandria database"}, "ground_state": {"method": "r²SCAN+U", "program": "dft", "energy_above_hull_meV_per_atom": 35, "magnetic_order": "antiferromagnetic"}, "run_times": {"this_property": ["r²SCAN+U single point with electric field gradients (28 atoms, 144 k-points, spin-polarised): 41 s on 16 vCPUs (AMD EPYC)."]}}